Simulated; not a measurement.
{"formula": "CaLuAlO4", "space_group": "Pnma", "property": "random alloy", "of": {"alloy": "Ca(Lu1-xAlx)2O4", "x": 0.5}, "method": {"name": "r²SCAN on a special quasirandom cell of 112 atoms, at 0 K and without the entropy of mixing; the gap is HSE06's without spin–orbit coupling, self-consistent on one k-point, plus what a dense mesh adds in the end members, and with degenerate band edges averaged", "program": "The DFT code, and icet 4.0 for the arrangement", "known_error": "In our tests on crystals other than halides to which it gave 4 to 6 eV, HSE06 missed 14 measured band gaps by 0.4 eV on average, nearly always too narrow, and 28 edges of absorption by as much, either way; in 15 alloys, mostly of tetrahedral semiconductors, its bowing was 0.2 eV off on average."}, "notes": ["The distances are means over each shared site's 6 nearest atoms.", "Lu is spread evenly over 2 kinds of site, though real atoms may prefer one."], "structure": {"cell": {"a": 9.347, "b": 3.086, "c": 10.964}, "sites": [["Ca", "4c", 0.2468, 0.25, 0.1492], [{"Lu": 0.5, "Al": 0.5}, "4c", 0.0799, 0.25, 0.8908], [{"Lu": 0.5, "Al": 0.5}, "4c", 0.073, 0.25, 0.3878], ["O", "4c", 0.0786, 0.25, 0.5739], ["O", "4c", 0.2914, 0.25, 0.8329], ["O", "4c", 0.377, 0.25, 0.5186], ["O", "4c", 0.4813, 0.25, 0.2834]], "relaxed_in": "r²SCAN", "starting_structure": "one between the relaxed CaLu2O4 and CaAl2O4, both begun in the structure of CaLu2O4, which is a measured one from the Crystallography Open Database"}, "values": {"band_gap_eV": 5.67, "band_gap_with_spin_orbit_eV": 5.48, "gap_type": "direct", "valence_top_at": "Γ", "conduction_bottom_at": "Γ", "bowing_at_this_x_eV": 1.52, "bowing_with_spin_orbit_eV": 1.86, "end_members_gaps_in_this_structure_eV": {"CaLu2O4": 5.35, "CaAl2O4": 6.75}, "mixing_energy_meV_per_atom": 74.6, "interaction_parameter_eV_per_shared_site": 1.045, "formation_energy_eV_per_atom": -3.395, "density_g_per_cm3": 6.43, "volume_Å3_per_atom": 11.3, "volume_above_vegards_law_percent": 1.2, "mean_nearest_neighbour_distances_Å": {"Lu–O": 2.2, "Al–O": 1.99}}, "ground_state": {"method": "r²SCAN", "program": "dft", "energy_above_hull_meV_per_atom": 110}, "notes_on_the_results": {"notes": ["The gap with spin–orbit coupling is HSE06's, less the 0.19 eV that the coupling takes from r²SCAN's gap in this cell.", "Among measured and predicted phases the hull is of Ca2Al2O5 (Ima2) and Lu2O3 (Ia-3), and lies 35 meV per atom below the end members in this structure, from which the mixing energy is taken.", "The structure is the supercell's average, in CaLu2O4's symmetry, and the atoms lie up to 0.56 Å from its sites. A learned potential took the relaxation's first steps, and DFT finished it.", "The formation energy is relative to fcc Ca, fcc Al, hcp Lu (ferromagnetic in r²SCAN, unlike the real metal; the moments lower that metal by about 25 meV per Lu atom) and O₂ molecules."]}, "run_times": {"this_property": ["r²SCAN single point, 3 runs (28 atoms): from 20 s to 33 s (both of those: 24 k-points, spin-polarised) on 4 vCPUs, summing to 81 s.", "r²SCAN relaxation, 2 runs (28 atoms): 21 s (24 k-points, 5 steps) and 49 s (20 k-points, 7 steps) on 4 vCPUs (Intel Xeon).", "r²SCAN single point with band energies, 2 runs (28 atoms, 24 k-points): 16 s (bands at 4 k-points) and 42 s (bands at 70 k-points) on 4 vCPUs (Intel Xeon 6975P-C).", "The learned potential PET-MAD, first guess at the structure, which DFT may not use (28 atoms): 15 s on 4 vCPUs (AMD EPYC).", "r²SCAN single point, 4 runs (28 atoms): from 11 s (32 k-points) to 23 s (40 k-points, spin-polarised) on 4 vCPUs (AMD EPYC), summing to 71 s.", "r²SCAN single point (28 atoms, 162 k-points): 7 s on 16 vCPUs (AMD EPYC).", "r²SCAN relaxation, 2 runs (5 steps): 7 s (28 atoms, 40 k-points) and 73 s (112 atoms, 2×2×2 k-mesh) on 16 vCPUs (AMD EPYC).", "r²SCAN relaxation, 2 runs (28 atoms): 14 s (24 k-points, 2 steps) and 18 s (32 k-points, 6 steps) on 4 vCPUs (AMD EPYC).", "r²SCAN single point with band energies, 2 runs: 10 s (28 atoms, 40 k-points, bands at 78 k-points) and 21 s (112 atoms, 1 k-point, bands at 1 k-point) on 16 vCPUs (AMD EPYC).", "r²SCAN single point with band energies, 3 runs (28 atoms): from 9 s to 14 s (both of those: 4 k-points, bands at 1 k-point) on 4 vCPUs (AMD EPYC), summing to 34 s.", "The learned potential PET-MAD, relaxations of the shaken end members, with the choice of their supercell (112 atoms): 57 s on 4 vCPUs (AMD EPYC).", "HSE06 single point with band energies, 4 runs (28 atoms, bands at 1 k-point): from 14 s to 34 s (both of those: 4 k-points) on 16 vCPUs (AMD EPYC), summing to 88 s.", "icet and the learned potential PET-MAD, search for a special quasirandom structure, and its relaxation to start DFT from (112 atoms): 1.7 min on 4 vCPUs (AMD EPYC).", "r²SCAN+SOC single point with band energies, 2 runs (28 atoms, 4 k-points, bands at 1 k-point): 20 to 37 s each on 4 vCPUs (AMD EPYC).", "r²SCAN+SOC single point with band energies (112 atoms, 1 k-point, bands at 1 k-point): 69 s on 16 vCPUs (AMD EPYC).", "HSE06 single point with unfolded bands (112 atoms, 1 k-point, bands at 1 k-point): 13 min on 16 vCPUs (AMD EPYC).", "Together these used 5.4 vCPU-hours.", "Its runs, timed or not, include those on its pure end members."]}}